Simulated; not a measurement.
{"formula": "C7H11MnN5O7", "space_group": "P-1", "property": "Bader charges", "method": {"name": "r²SCAN+rVV10, with Bader's analysis of the density", "program": "our DFT code", "known_error": "In our tests on over 100 crystals, our DFT code's and VASP's mean charges of an element differed by 0.01 e in the median, and by about 0.3 e at most, in perchlorates, where our DFT code's match a calculation with all the electrons."}, "notes": ["Sites are numbered by element in the order of the structure's list, and are given only where an element's atoms differ by 0.05 e or more.", "A Bader charge is not an oxidation state: in a salt it's usually smaller, and in an alloy it also counts how the atoms share the space.", "Our own script averages the atoms' charges, and gives any maximum of the density on a bond between two like atoms of a non-metal or metalloid to those atoms.", "The remaining notes are on the crystal's structure and ground state.", "Without a U, the gap in r²SCAN+rVV10 of a compound with moments on an open d shell can be several times too narrow.", "r²SCAN+rVV10 can choose the wrong magnetic order, or give one to a crystal that really has none."], "caution": "The crystal's structure or ground state is in some doubt; see the notes after the results.", "values": {"mean_charges_e": {"Mn": 1.59, "C": 1.2, "O": -1.28, "N": -1.32, "H": 0.5}, "charges_of_unlike_sites_e": {"C1": 1.74, "C2": 1.74, "C3": 1.11, "C4": 0.43, "C5": 1.04, "C6": 1.19, "C7": 1.18, "N1": -1.36, "N2": -1.27, "N3": -1.33, "N4": -1.33, "N5": -1.31, "H1": 0.15, "H2": 0.54, "H3": 0.49, "H4": 0.63, "H5": 0.62, "H6": 0.5, "H7": 0.64, "H8": 0.62, "H9": 0.09, "H10": 0.63, "H11": 0.64}, "mean_basin_volumes_Å3": {"Mn": 10.3, "C": 6.9, "O": 17.4, "N": 15.5, "H": 2.9}}, "structure": {"cell": {"a": 7.703, "b": 9.453, "c": 8.448, "alpha": 82.18, "beta": 86.58, "gamma": 72.57}, "sites": [["Mn", "2i", 0.2002, 0.1947, 0.0675], ["C", "2i", 0.0064, 0.4927, 0.9093], ["C", "2i", 0.0813, 0.9567, 0.9505], ["C", "2i", 0.1001, 0.7737, 0.465], ["C", "2i", 0.2543, 0.5411, 0.4493], ["C", "2i", 0.3071, 0.6355, 0.327], ["C", "2i", 0.3383, 0.3862, 0.4595], ["C", "2i", 0.5084, 0.4383, 0.2344], ["O", "2i", 0.0764, 0.3939, 0.1825], ["O", "2i", 0.0711, 0.8444, 0.8954], ["O", "2i", 0.0987, 0.3701, 0.8669], ["O", "2i", 0.2156, 0.0098, 0.9331], ["O", "2i", 0.2808, 0.0512, 0.2804], ["O", "2i", 0.3816, 0.9624, 0.642], ["O", "2i", 0.4604, 0.2037, -0.0166], ["N", "2i", 0.1207, 0.633, 0.5353], ["N", "2i", 0.2093, 0.7812, 0.3387], ["N", "2i", 0.2977, 0.2859, 0.5705], ["N", "2i", 0.4363, 0.5858, 0.2159], ["N", "2i", 0.4678, 0.3393, 0.3475], ["H", "2i", 0.0008, 0.8677, 0.51], ["H", "2i", 0.0469, 0.6072, 0.6349], ["H", "2i", 0.2136, 0.3187, 0.6644], ["H", "2i", 0.2596, 0.9516, 0.2941], ["H", "2i", 0.316, 0.9775, 0.7438], ["H", "2i", 0.3531, 0.1747, 0.5653], ["H", "2i", 0.4053, 0.0362, 0.3176], ["H", "2i", 0.4212, 0.8518, 0.642], ["H", "2i", 0.3862, 0.6087, 0.8512], ["H", "2i", 0.4258, 0.8707, 0.9829], ["H", "2i", 0.5065, 0.7147, 0.0894]], "relaxed_in": "r²SCAN+rVV10", "starting_structure": "a measured one from the Crystallography Open Database"}, "ground_state": {"method": "r²SCAN+rVV10", "program": "our DFT code", "energy_above_hull_meV_per_atom": 108, "magnetic_order": "antiferromagnetic"}, "notes_on_the_results": {"notes": ["The remaining notes are on the crystal's structure and ground state.", "The crystal's relaxation moved far from the starting structure.", "Its volume ends 8% smaller and its cell's c ends 13% shorter than in the measured structure from which it began. The calculation leaves out thermal and zero-point expansion."]}, "run_times": {"this_property": ["Our DFT code, r²SCAN+rVV10 single point with Bader charges (62 atoms, 75 k-points, spin-polarised): 3.0 min on 16 vCPUs (AMD EPYC)."]}}